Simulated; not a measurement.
{"formula": "Fr2TlAuCl6", "space_group": "Fm-3m", "property": "band gap", "method": {"name": "HSE06, without phonons or spin–orbit coupling, but for the values that name the coupling", "program": "dft", "known_error": "In our tests HSE06 closed several narrow gaps, of up to 0.3 eV, and an optical one of 0.75 eV. A zero can also be false where the real crystal has a lower symmetry."}, "notes": ["The calculation keeps the crystal's symmetry, so it could miss a gap that needs orbitals or charges to order, or atoms to pair.", "The remaining notes are on the crystal's structure and ground state.", "Nearly all the compounds of Fr from which the hull is built are copies of like elements' compounds, so a missing competing phase is likelier than usual."], "caution": "The crystal's structure or ground state is in some doubt; see the notes after the results.", "structure": {"cell": {"a": 10.574}, "sites": [["Fr", "8c", 0.25, 0.25, 0.25], ["Tl", "4a", 0, 0, 0], ["Au", "4b", 0.5, 0.5, 0.5], ["Cl", "24e", 0.2549, 0, 0]], "relaxed_in": "r²SCAN+rVV10", "starting_structure": "a guess, made by putting other elements into another crystal's structure, with its cell estimated from like compounds, by learned potentials and a fit to DFT's volumes"}, "values": {"band_gap_eV": 0.0, "band_gap_with_spin_orbit_eV": 0.0}, "ground_state": {"method": "r²SCAN+rVV10", "program": "dft", "energy_above_hull_meV_per_atom": 49, "band_gap_eV": 0.0, "band_gap_with_spin_orbit_eV": 0.0, "magnetic_order": "none"}, "notes_on_the_results": {"notes": ["The valence and conduction bands overlap, by at least 0.29 eV.", "When HSE06 is made self-consistent with spin–orbit coupling, any gap is still under 0.05 eV.", "The remaining notes are on the crystal's structure and ground state.", "In our runs, under 1% of the halogen-rich crystals that began from a measured structure were metals without moments. So the real crystal may distort, split its valences or take moments, and have a gap, though HSE06 seldom opened one in such a metal's own structure."]}, "run_times": {"this_property": ["HSE06 single point with band energies (10 atoms, 4×4×4 k-mesh, bands at 5 k-points): 14 s on 32 vCPUs (AMD EPYC).", "HSE06+SOC single point with band energies (10 atoms, 4×4×4 k-mesh, bands at 1 k-point): 25 min on 32 vCPUs (AMD EPYC).", "Together these used 13 vCPU-hours."]}}